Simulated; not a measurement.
{"formula": "LiCu5Br12", "space_group": "C2/m", "property": "Bader charges", "method": {"name": "r²SCAN+rVV10, with Bader's analysis of the density", "program": "our DFT code", "known_error": "In our tests on over 100 crystals, our DFT code's and VASP's mean charges of an element differed by 0.01 e in the median, and by about 0.3 e at most, in perchlorates, where our DFT code's match a calculation with all the electrons."}, "notes": ["Sites are numbered by element in the order of the structure's list, and are given only where an element's atoms differ by 0.05 e or more.", "A Bader charge is not an oxidation state: in a salt it's usually smaller, and in an alloy it also counts how the atoms share the space.", "Our own script averages the atoms' charges, and gives any maximum of the density on a bond between two like atoms of a non-metal or metalloid to those atoms.", "The remaining notes are on the crystal's structure and ground state.", "Without a U, the gap in r²SCAN+rVV10 of a compound with moments on an open d shell can be several times too narrow.", "r²SCAN+rVV10 can choose the wrong magnetic order, or give one to a crystal that really has none."], "caution": "The crystal's structure or ground state is in some doubt; see the notes after the results.", "values": {"mean_charges_e": {"Li": 0.9, "Cu": 0.82, "Br": -0.42}, "charges_of_unlike_sites_e": {"Br1": -0.41, "Br2": -0.33, "Br3": -0.4, "Br4": -0.48}, "mean_basin_volumes_Å3": {"Li": 3.7, "Cu": 12.0, "Br": 32.2}}, "structure": {"cell": {"a": 7.101, "b": 10.449, "c": 12.428, "beta": 102.33}, "sites": [["Li", "2a", 0, 0, 0], ["Cu", "2d", 0, 0.5, 0.5], ["Cu", "4g", 0, 0.33, 0], ["Cu", "4h", 0, 0.1676, 0.5], ["Br", "4i", 0.0685, 0, 0.3789], ["Br", "4i", 0.3411, 0, 0.8855], ["Br", "8j", 0.0717, 0.3334, 0.3798], ["Br", "8j", 0.1683, 0.1789, 0.1249]], "relaxed_in": "r²SCAN+rVV10", "starting_structure": "a calculated one from the Alexandria database"}, "ground_state": {"method": "r²SCAN+rVV10", "program": "our DFT code", "energy_above_hull_meV_per_atom": 21, "magnetic_order": "antiferromagnetic", "kind_of_order_is_decided_in_this_method": false}, "notes_on_the_results": {"notes": ["The remaining notes are on the crystal's structure and ground state.", "The magnetic order is undecided, since the lowest states are too close to rank with confidence."]}, "run_times": {"this_property": ["Our DFT code, r²SCAN+rVV10 single point with Bader charges (36 atoms, 128 k-points, spin-polarised): 15 min on 16 vCPUs (Intel Xeon)."]}}